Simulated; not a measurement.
{"formula": "SnSe", "space_group": "R3m", "property": "orbital make-up of the electronic states", "method": {"name": "r²SCAN+rVV10, with Löwdin's projections of the states", "program": "our DFT code", "known_error": "In our tests on 61 crystals, our DFT code and VASP agreed within 0.05 eV on a centre and 1 point on a share nine times in ten, but another choice of orbitals often changes a share by 10 to 60% of itself, and typically moves a centre by 0.1 eV, or by 0.3 for an early metal's d and 0.7 for a metal's p."}, "notes": ["Our DFT code projects the states on free atoms' orbitals, made orthogonal by Löwdin's method, and our own script averages over energy, so counts and shares are approximate.", "A shell's centre is the mean energy of the middle 80% of its filled states, over all its element's atoms, and its marks are the means around their 10% and 90% points. Its count includes its share of the bonds, so a formally empty shell has one too.", "Energies are from the valence-band top, and states are counted down to −17 eV. A shell may have gaps between its marks, so its centre is a mean and needn't be a level. Weight in a distant band can pull a mark far out, and the centre too.", "The shares of the highest filled and the lowest empty state are means over any states that are degenerate with them. Those within 0.3 eV can differ, since a flatter band nearby can outweigh that state.", "The rest of the states lies in shells that aren't named, such as most elements' outer s, or in no orbital, as between the atoms.", "These states are calculated without spin–orbit coupling, which would split Se 4p and Sn 5p, and could mix or swap the make-up of the band edges.", "The remaining notes are on the crystal's structure and ground state.", "With spin–orbit coupling a gap in r²SCAN+rVV10 is usually too narrow, so it needn't be nearer the real one than the gap without."], "caution": "The crystal's structure or ground state is in some doubt; see the notes after the results.", "structure": {"cell": {"a": 4.224, "c": 10.494}, "sites": [["Sn", "3a", 0, 0, 0], ["Se", "3a", 0, 0, 0.4836]], "relaxed_in": "r²SCAN+rVV10", "starting_structure": "a calculated one from the Alexandria database"}, "values": {"filled_shells": {"Sn 5s": {"electrons_per_atom": 1.9, "centre_eV": -6.32, "lower_mark_eV": -9.2, "upper_mark_eV": -1.2}, "Sn 5p": {"electrons_per_atom": 1.8, "centre_eV": null, "lower_mark_eV": null, "upper_mark_eV": -1.4}, "Se 4p": {"electrons_per_atom": 4.5, "centre_eV": -3.59, "lower_mark_eV": -7.0, "upper_mark_eV": -1.4}}, "shares_within_0.3_eV_of_the_valence_band_top_percent": {"Sn 5p": 35, "Se 4p": 33, "Sn 5s": 23, "the rest": 9}, "shares_within_0.3_eV_of_the_conduction_band_bottom_percent": {"Sn 5p": 63, "Se 4p": 13, "Sn 5s": 6, "the rest": 17}, "shares_of_the_highest_filled_state_percent": {"Sn 5p": 51, "Se 4p": 20, "Sn 5s": 13, "the rest": 15}, "shares_of_the_lowest_empty_state_percent": {"Sn 5p": 62, "Se 4p": 14, "Sn 5s": 7, "the rest": 17}}, "ground_state": {"method": "r²SCAN+rVV10", "program": "our DFT code", "energy_above_hull_meV_per_atom": 40, "magnetic_order": "none"}, "notes_on_the_results": {"notes": ["Part of Sn 5p lies far down, among the s bands, which pull its lower mark down to −12.9 eV, and can pull its centre too, which comes out at −4.59 eV, so neither is given as a value.", "The remaining notes are on the crystal's structure and ground state.", "The crystal lies 40 meV per atom above another structure of this formula, one from the Materials Project in space group Pnma.", "In r²SCAN+rVV10, a gap as narrow as this crystal's is often half the real one, or less."]}, "run_times": {"this_property": ["Our DFT code, r²SCAN+rVV10 single point with density of states (2 atoms, 9×9×9 k-mesh, 16×16×16 k-mesh for the density of states): 16 s on 4 vCPUs (AMD EPYC)."]}}